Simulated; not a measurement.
{"formula": "TiMo3Ga2C2", "space_group": "P3m1", "property": "relaxed structure and formation energy", "method": {"name": "r²SCAN", "program": "dft", "known_error": "On alloys and other crystals with few anions or none in our tests, it missed measured formation enthalpies by 0.05 eV per atom and volumes by 1.5% on average. Its competing phases and elements may have used any of our builds. Put on one zero, their energies agreed within 0.13 meV per atom in nine of ten, but about one magnetic run in fifty ended in another state."}, "notes": ["A learned potential took the relaxation's first steps, and DFT finished it. No distortion of lower symmetry was looked for, except any that an order of spins or orbitals brings, so the crystal may be unstable against one.", "The hull is built from a list of measured and predicted phases of these elements, in the same method. Most of those were relaxed by a learned potential and then loosely by DFT, which in a few left the potential's cell as it was.", "In our tests the cohesive energies of 22 transition metals missed by 0.4 eV per atom on average, and a compound carries its elements' errors in proportion.", "The states at the Fermi level are averaged over about 0.1 eV.", "A label such as Mo1 counts that element's sites, in the structure's order.", "The formation energy is relative to ω-Ti (lower in r²SCAN than its usual form), bcc Mo, α-Ga and graphite.", "Our list of phases has no other structure of this formula, so none was compared."], "structure": {"cell": {"a": 3.052, "c": 13.115}, "sites": [["Ti", "1a", 0, 0, 0], ["Mo", "1a", 0, 0, 0.3251], ["Mo", "1b", "1/3", "2/3", 0.5036], ["Mo", "1b", "1/3", "2/3", 0.8238], ["Ga", "1a", 0, 0, 0.663], ["Ga", "1b", "1/3", "2/3", 0.1643], ["C", "1c", "2/3", "1/3", 0.4139], ["C", "1c", "2/3", "1/3", 0.9136]], "relaxed_in": "r²SCAN", "before_relaxation": {"source": "a calculated one from the Open Quantum Materials Database", "space_group": "P3m1", "cell": {"a": 3.061, "c": 13.238}, "sites": [["Ti", "1a", 0, 0, 0], ["Mo", "1a", 0, 0, 0.3244], ["Mo", "1b", "1/3", "2/3", 0.5019], ["Mo", "1b", "1/3", "2/3", 0.8247], ["Ga", "1a", 0, 0, 0.6626], ["Ga", "1b", "1/3", "2/3", 0.1633], ["C", "1c", "2/3", "1/3", 0.4127], ["C", "1c", "2/3", "1/3", 0.9135]]}}, "values": {"formation_energy_eV_per_atom": -0.348, "energy_above_hull_meV_per_atom": 69, "cohesive_energy_eV_per_atom": 5.66, "band_gap_eV": 0.0, "states_at_fermi_level_per_eV_per_atom": 0.42, "unenhanced_sommerfeld_coefficient_mJ_per_K2_per_mol_of_atoms": 1.0, "density_g_per_cm3": 7.83, "volume_Å3_per_atom": 13.23, "magnetic_order": "none", "dimensions_of_bonding": 3, "is_polar": true, "nearest_neighbours_Å": {"Ti–C": 2.1, "Mo–C": 2.11, "Mo–Ga": 2.73}, "neighbours": {"Ti": "3 C at 2.10 Å, 3 Ga at 2.78 Å, 3 Mo at 2.91 Å and 6 Ti at 3.05 Å", "Mo1 and Mo2": "3 C at 2.11 to 2.12 Å, 3 Ga at 2.73 to 2.75 Å and 9 Mo at 2.93 to 3.05 Å", "Mo3": "3 C at 2.12 Å, 3 Ga at 2.75 Å, 3 Ti at 2.91 Å and 6 Mo at 3.05 Å", "Ga1": "6 Mo (3 at 2.73 and 3 at 2.75 Å) and 6 Ga at 3.05 Å [anticuboctahedron]", "Ga2": "3 Mo at 2.75 Å, 3 Ti at 2.78 Å and 6 Ga at 3.05 Å [anticuboctahedron]", "C1": "6 Mo (3 at 2.11 and 3 at 2.12 Å) [CMo₆ octahedron]", "C2": "3 Ti at 2.10 Å and 3 Mo at 2.12 Å [CTi₃Mo₃ octahedron, angles 87 to 94°]"}, "lowest_mixture_of_other_formulas": [{"formula": "TiMo2GaC2", "space_group": "P6_3/mmc", "share_of_atoms": 0.75, "formation_energy_eV_per_atom": -0.494, "structure_is_by_analogy": true}, {"formula": "MoGa2", "space_group": "Cmcm", "share_of_atoms": 0.15, "formation_energy_eV_per_atom": -0.184, "structure_is_from": "Alexandria"}, {"formula": "Mo3Ga", "space_group": "Pm-3n", "share_of_atoms": 0.1, "formation_energy_eV_per_atom": -0.187, "structure_is_from": "the Materials Project"}], "energy_above_that_mixture_meV_per_atom": 69}, "notes_on_the_results": {"notes": ["Through its 3 C, Ti shares edges with 3 Mo, and corners with 6 Ti (Ti–C–Ti 94°) and 3 Mo. Through their 3 C, Mo1 and Mo2 each share edges with 3 Mo, and corners with 9 Mo (Mo–C–Mo 92 to 180°). Through its 3 C, Mo3 shares edges with 3 Ti, and corners with 3 Ti and 6 Mo (Mo–C–Mo 92°). That count leaves out Ga.", "No lower state came from starting with parallel spins."]}, "run_times": {"relaxation_and_ground_state": ["The learned potential PET-MAD, first guess at the structure, which DFT may not use (8 atoms): 13 s on 4 vCPUs (AMD EPYC).", "r²SCAN single point, 5 runs (8 atoms): from 13 s (128 k-points, spin-polarised) to 32 s (972 k-points) on 4 vCPUs, summing to 95 s.", "r²SCAN relaxation (8 atoms, 432 k-points, 5 steps): 6 s on 16 vCPUs (AMD EPYC).", "r²SCAN single point with band energies (8 atoms, 441 k-points, bands at 192 k-points): 24 s on 4 vCPUs (AMD EPYC).", "Together these used 10 vCPU-minutes."]}}